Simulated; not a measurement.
{"material": "amorphous Ta₀.₆Si₀.₄O₁.₄N₀.₆ on 4H-SiC", "family": "amorphous insulators on GaN and silicon carbide", "design": {"channel": "4H-SiC", "host": "Ta", "guest": "Si", "share": 0.4, "nitrogen": 0.3}, "what": "one periodic stack of amorphous Ta₀.₆Si₀.₄O₁.₄N₀.₆ and 4H-SiC(0001), with two interfaces", "formula": "Ta21C120H24N25O55Si134", "method": "Quenched from the melt with the learned potential PET-MAD, and partly relaxed in r²SCAN with the channel's inner planes held. The barriers use this stack's line-up, HSE06 edges for the channel, and dielectric-dependent PBE0 edges for the vibrating glass. The channel is two mirrored halves, whose backs are capped with hydrogen and face each other across a gap.", "check_against_measurements": {"summary": "Barriers for holes were compared with 18 photoemission values from three groups, mostly of simple oxides on GaN. A change of insulator within one group's values was 0.63 eV off, against 1.03 eV for predicting no change, but among the metal oxides alone it was hardly better than predicting no change. Barriers for electrons failed the same check (1.6 eV off, no better than no change), and oxynitrides, the interface's own dipole and the other properties are unchecked.", "properties": {"barrier for holes": {"bar": "missed, with an error in a change of 0.63 eV, where 0.5 was allowed and predicting no change gives 1.03", "least_change_taken_as_resolved": "0.65 eV"}}, "failed": {"barrier for electrons": "an error in a change of 1.63 eV, against a bar of 0.50 and 1.60 for predicting no change"}}, "known_limit": "Against 12 measured cases on GaN and SiC, ten of this method's conduction edges were within about 0.8 eV, as often high as low. MgO's was about 3 eV too low, and that of an oxide of Al and Ti 1.5 eV too high. So a change in the barrier for electrons between insulators was no better than predicting none.", "caveats": ["By our own rule, a cell is partly crystallised if its cations' strongest Bragg peak is over half a perfect crystal's. Glassy ones have 0.15 to 0.4 of it, and some lie between.", "The hybrid's gaps of these glasses can miss those of real films by about 2 eV either way. Silica's is 9.9 eV against a measured 8.9 (Afanas'ev and Stesmans, 2000), and MgO's barriers on GaN are 2.3 eV for holes and 0.1 for electrons, against a measured 1.2 and 2.8 (Supardan and colleagues, 2019)."], "quench_ps": 13.8, "partly_crystallised": false, "strongest_bragg_peak_of_the_cations": 0.287, "barriers_ev": {"electrons": 0.352, "holes": 1.003}, "r2scan_gap_at_one_k_point_ev": 1.935, "largest_force_left_ev_angstrom": 0.065, "structure_from_learned_potential": {"lattice_angstrom": [[9.228, 5.328, 0.0], [-9.228, 5.328, 0.0], [0.0, 0.0, 45.983]], "sites_fractional": [["Si", 0.9964, 0.494, 0.5968], ["Si", 0.1656, 0.8329, 0.5875], ["Si", 0.9993, 0.9983, 0.5976], ["Si", 0.1696, 0.3353, 0.5978], ["Si", 0.3302, 0.664, 0.595], ["Si", 0.3337, 0.1682, 0.5962], ["Si", 0.497, 0.5058, 0.5992], ["Si", 0.6677, 0.8418, 0.5978], ["Si", 0.4978, 0.9953, 0.5968], ["Si", 0.6623, 0.3339, 0.5953], ["Si", 0.8353, 0.6681, 0.5953], ["Si", 0.8388, 0.1702, 0.5982], ["C", 0.162, 0.6638, 0.5822], ["C", 0.3341, 0.0006, 0.582], ["C", 0.1662, 0.1661, 0.5838], ["C", 0.3321, 0.4994, 0.5819], ["C", 0.4987, 0.8321, 0.5823], ["C", 0.4975, 0.3365, 0.583], ["C", 0.6685, 0.6715, 0.5846], ["C", 0.8354, 0.0029, 0.5832], ["C", 0.6664, 0.1658, 0.584], ["C", 0.8327, 0.4998, 0.5822], ["C", 0.9992, 0.8335, 0.5812], ["C", 0.0022, 0.3337, 0.5826], ["Si", 0.1654, 0.6649, 0.5403], ["Si", 0.3344, 0.0009, 0.5404], ["Si", 0.1664, 0.1674, 0.542], ["Si", 0.3333, 0.4993, 0.5415], ["Si", 0.5006, 0.8332, 0.5414], ["Si", 0.4991, 0.3347, 0.5417], ["Si", 0.6663, 0.6674, 0.5423], ["Si", 0.8338, 0.001, 0.542], ["Si", 0.6672, 0.1663, 0.542], ["Si", 0.833, 0.4995, 0.5412], ["Si", 0.999, 0.8334, 0.54], ["Si", 0.0003, 0.3331, 0.5416], ["C", 0.1667, 0.5, 0.5276], ["C", 0.3333, 0.8333, 0.5276], ["C", 0.1667, 1.0, 0.5276], ["C", 0.3333, 0.3333, 0.5276], ["C", 0.5, 0.6667, 0.5276], ["C", 0.5, 0.1667, 0.5276], ["C", 0.6667, 0.5, 0.5276], ["C", 0.8333, 0.8333, 0.5276], ["C", 0.6667, 1.0, 0.5276], ["C", 0.8333, 0.3333, 0.5276], ["C", 0.0, 0.6667, 0.5276], ["C", 0.0, 0.1667, 0.5276], ["Si", 0.1667, 0.5, 0.4865], ["Si", 0.3333, 0.8333, 0.4865], ["Si", 0.1667, 1.0, 0.4865], ["Si", 0.3333, 0.3333, 0.4865], ["Si", 0.5, 0.6667, 0.4865], ["Si", 0.5, 0.1667, 0.4865], ["Si", 0.6667, 0.5, 0.4865], ["Si", 0.8333, 0.8333, 0.4865], ["Si", 0.6667, 1.0, 0.4865], ["Si", 0.8333, 0.3333, 0.4865], ["Si", 0.0, 0.6667, 0.4865], ["Si", 0.0, 0.1667, 0.4865], ["C", 0.1667, 0.6667, 0.4727], ["C", 0.3333, 0.0, 0.4727], ["C", 0.1667, 0.1667, 0.4727], ["C", 0.3333, 0.5, 0.4727], ["C", 0.5, 0.8333, 0.4727], ["C", 0.5, 0.3333, 0.4727], ["C", 0.6667, 0.6667, 0.4727], ["C", 0.8333, 0.0, 0.4727], ["C", 0.6667, 0.1667, 0.4727], ["C", 0.8333, 0.5, 0.4727], ["C", 0.0, 0.8333, 0.4727], ["C", 0.0, 0.3333, 0.4727], ["Si", 0.1667, 0.6667, 0.4317], ["Si", 0.3333, 0.0, 0.4317], ["Si", 0.1667, 0.1667, 0.4317], ["Si", 0.3333, 0.5, 0.4317], ["Si", 0.5, 0.8333, 0.4317], ["Si", 0.5, 0.3333, 0.4317], ["Si", 0.6667, 0.6667, 0.4317], ["Si", 0.8333, 0.0, 0.4317], ["Si", 0.6667, 0.1667, 0.4317], ["Si", 0.8333, 0.5, 0.4317], ["Si", 0.0, 0.8333, 0.4317], ["Si", 0.0, 0.3333, 0.4317], ["C", 1.0, 0.5, 0.4181], ["C", 0.1667, 0.8333, 0.4181], ["C", 0.0, 0.0, 0.4181], ["C", 0.1667, 0.3333, 0.4181], ["C", 0.3333, 0.6667, 0.4181], ["C", 0.3333, 0.1667, 0.4181], ["C", 0.5, 0.5, 0.4181], ["C", 0.6667, 0.8333, 0.4181], ["C", 0.5, 1.0, 0.4181], ["C", 0.6667, 0.3333, 0.4181], ["C", 0.8333, 0.6667, 0.4181], ["C", 0.8333, 0.1667, 0.4181], ["Si", 1.0, 0.5, 0.3769], ["Si", 0.1667, 0.8333, 0.3769], ["Si", 0.0, 0.0, 0.3769], ["Si", 0.1667, 0.3333, 0.3769], ["Si", 0.3333, 0.6667, 0.3769], ["Si", 0.3333, 0.1667, 0.3769], ["Si", 0.5, 0.5, 0.3769], ["Si", 0.6667, 0.8333, 0.3769], ["Si", 0.5, 1.0, 0.3769], ["Si", 0.6667, 0.3333, 0.3769], ["Si", 0.8333, 0.6667, 0.3769], ["Si", 0.8333, 0.1667, 0.3769], ["C", 0.1667, 0.6667, 0.3632], ["C", 0.3333, 0.0, 0.3632], ["C", 0.1667, 0.1667, 0.3632], ["C", 0.3333, 0.5, 0.3632], ["C", 0.5, 0.8333, 0.3632], ["C", 0.5, 0.3333, 0.3632], ["C", 0.6667, 0.6667, 0.3632], ["C", 0.8333, 0.0, 0.3632], ["C", 0.6667, 0.1667, 0.3632], ["C", 0.8333, 0.5, 0.3632], ["C", 0.0, 0.8333, 0.3632], ["C", 0.0, 0.3333, 0.3632], ["H", 0.1667, 0.6667, 0.34], ["H", 0.3333, 0.0, 0.34], ["H", 0.1667, 0.1667, 0.34], ["H", 0.3333, 0.5, 0.34], ["H", 0.5, 0.8333, 0.34], ["H", 0.5, 0.3333, 0.34], ["H", 0.6667, 0.6667, 0.34], ["H", 0.8333, 0.0, 0.34], ["H", 0.6667, 0.1667, 0.34], ["H", 0.8333, 0.5, 0.34], ["H", 0.0, 0.8333, 0.34], ["H", 0.0, 0.3333, 0.34], ["Si", 0.9986, 0.5052, 0.0004], ["Si", 0.1642, 0.8326, 0.9989], ["Si", 0.0031, 0.0071, 0.0007], ["Si", 0.1693, 0.3392, 0.9998], ["Si", 0.3338, 0.6693, 0.9997], ["Si", 0.3371, 0.1721, 0.9984], ["Si", 0.4993, 0.5024, 0.0001], ["Si", 0.6715, 0.8401, 0.9996], ["Si", 0.4969, 0.0009, 0.0], ["Si", 0.6652, 0.3342, 0.0006], ["Si", 0.8326, 0.6733, 0.0002], ["Si", 0.8388, 0.1738, 0.0002], ["C", 0.1665, 0.669, 0.014], ["C", 0.3307, 0.0018, 0.0128], ["C", 0.1704, 0.1718, 0.0131], ["C", 0.3346, 0.5036, 0.0138], ["C", 0.5028, 0.8372, 0.013], ["C", 0.5004, 0.3365, 0.0139], ["C", 0.6658, 0.6703, 0.0131], ["C", 0.836, 0.0057, 0.014], ["C", 0.667, 0.1672, 0.0131], ["C", 0.8311, 0.5036, 0.0136], ["C", 0.0013, 0.838, 0.0137], ["C", 0.0028, 0.3401, 0.0137], ["Si", 0.1666, 0.6671, 0.0547], ["Si", 0.3323, 0.0001, 0.0543], ["Si", 0.1677, 0.1675, 0.0544], ["Si", 0.3333, 0.5005, 0.0547], ["Si", 0.5007, 0.8341, 0.0544], ["Si", 0.4998, 0.3338, 0.0547], ["Si", 0.6664, 0.6671, 0.0546], ["Si", 0.8336, 0.001, 0.0549], ["Si", 0.6666, 0.1663, 0.0546], ["Si", 0.8328, 0.5008, 0.0547], ["Si", 0.0007, 0.8342, 0.0547], ["Si", 0.0009, 0.3349, 0.0547], ["C", 0.1667, 0.5, 0.0683], ["C", 0.3333, 0.8333, 0.0683], ["C", 0.1667, 1.0, 0.0683], ["C", 0.3333, 0.3333, 0.0683], ["C", 0.5, 0.6667, 0.0683], ["C", 0.5, 0.1667, 0.0683], ["C", 0.6667, 0.5, 0.0683], ["C", 0.8333, 0.8333, 0.0683], ["C", 0.6667, 1.0, 0.0683], ["C", 0.8333, 0.3333, 0.0683], ["C", 0.0, 0.6667, 0.0683], ["C", 0.0, 0.1667, 0.0683], ["Si", 0.1667, 0.5, 0.1095], ["Si", 0.3333, 0.8333, 0.1095], ["Si", 0.1667, 1.0, 0.1095], ["Si", 0.3333, 0.3333, 0.1095], ["Si", 0.5, 0.6667, 0.1095], ["Si", 0.5, 0.1667, 0.1095], ["Si", 0.6667, 0.5, 0.1095], ["Si", 0.8333, 0.8333, 0.1095], ["Si", 0.6667, 1.0, 0.1095], ["Si", 0.8333, 0.3333, 0.1095], ["Si", 0.0, 0.6667, 0.1095], ["Si", 0.0, 0.1667, 0.1095], ["C", 0.1667, 0.6667, 0.1232], ["C", 0.3333, 0.0, 0.1232], ["C", 0.1667, 0.1667, 0.1232], ["C", 0.3333, 0.5, 0.1232], ["C", 0.5, 0.8333, 0.1232], ["C", 0.5, 0.3333, 0.1232], ["C", 0.6667, 0.6667, 0.1232], ["C", 0.8333, 0.0, 0.1232], ["C", 0.6667, 0.1667, 0.1232], ["C", 0.8333, 0.5, 0.1232], ["C", 0.0, 0.8333, 0.1232], ["C", 0.0, 0.3333, 0.1232], ["Si", 0.1667, 0.6667, 0.1643], ["Si", 0.3333, 0.0, 0.1643], ["Si", 0.1667, 0.1667, 0.1643], ["Si", 0.3333, 0.5, 0.1643], ["Si", 0.5, 0.8333, 0.1643], ["Si", 0.5, 0.3333, 0.1643], ["Si", 0.6667, 0.6667, 0.1643], ["Si", 0.8333, 0.0, 0.1643], ["Si", 0.6667, 0.1667, 0.1643], ["Si", 0.8333, 0.5, 0.1643], ["Si", 0.0, 0.8333, 0.1643], ["Si", 0.0, 0.3333, 0.1643], ["C", 1.0, 0.5, 0.1778], ["C", 0.1667, 0.8333, 0.1778], ["C", 0.0, 0.0, 0.1778], ["C", 0.1667, 0.3333, 0.1778], ["C", 0.3333, 0.6667, 0.1778], ["C", 0.3333, 0.1667, 0.1778], ["C", 0.5, 0.5, 0.1778], ["C", 0.6667, 0.8333, 0.1778], ["C", 0.5, 1.0, 0.1778], ["C", 0.6667, 0.3333, 0.1778], ["C", 0.8333, 0.6667, 0.1778], ["C", 0.8333, 0.1667, 0.1778], ["Si", 1.0, 0.5, 0.219], ["Si", 0.1667, 0.8333, 0.219], ["Si", 0.0, 0.0, 0.219], ["Si", 0.1667, 0.3333, 0.219], ["Si", 0.3333, 0.6667, 0.219], ["Si", 0.3333, 0.1667, 0.219], ["Si", 0.5, 0.5, 0.219], ["Si", 0.6667, 0.8333, 0.219], ["Si", 0.5, 1.0, 0.219], ["Si", 0.6667, 0.3333, 0.219], ["Si", 0.8333, 0.6667, 0.219], ["Si", 0.8333, 0.1667, 0.219], ["C", 0.1667, 0.6667, 0.2327], ["C", 0.3333, 0.0, 0.2327], ["C", 0.1667, 0.1667, 0.2327], ["C", 0.3333, 0.5, 0.2327], ["C", 0.5, 0.8333, 0.2327], ["C", 0.5, 0.3333, 0.2327], ["C", 0.6667, 0.6667, 0.2327], ["C", 0.8333, 0.0, 0.2327], ["C", 0.6667, 0.1667, 0.2327], ["C", 0.8333, 0.5, 0.2327], ["C", 0.0, 0.8333, 0.2327], ["C", 0.0, 0.3333, 0.2327], ["H", 0.1667, 0.6667, 0.256], ["H", 0.3333, 0.0, 0.256], ["H", 0.1667, 0.1667, 0.256], ["H", 0.3333, 0.5, 0.256], ["H", 0.5, 0.8333, 0.256], ["H", 0.5, 0.3333, 0.256], ["H", 0.6667, 0.6667, 0.256], ["H", 0.8333, 0.0, 0.256], ["H", 0.6667, 0.1667, 0.256], ["H", 0.8333, 0.5, 0.256], ["H", 0.0, 0.8333, 0.256], ["H", 0.0, 0.3333, 0.256], ["Si", 0.5685, 0.9131, 0.6556], ["O", 0.0442, 0.9797, 0.6926], ["O", 0.6584, 0.0974, 0.9251], ["O", 0.8206, 0.8963, 0.7247], ["Si", 0.9837, 0.6582, 0.9495], ["O", 0.9952, 0.4581, 0.7285], ["O", 0.8935, 0.2304, 0.7601], ["Ta", 0.183, 0.0927, 0.8836], ["Si", 0.0129, 0.3154, 0.7342], ["O", 0.3272, 0.4997, 0.9079], ["O", 0.9963, 0.0131, 0.9647], ["O", 0.1795, 0.387, 0.7466], ["O", 0.8618, 0.1856, 0.6335], ["O", 0.513, 0.5909, 0.7622], ["O", 0.6215, 0.7901, 0.8592], ["N", 0.6013, 0.0271, 0.8655], ["Ta", 0.829, 0.4895, 0.6522], ["O", 0.4739, 0.8343, 0.909], ["O", 0.047, 0.0548, 0.7484], ["O", 0.868, 0.1968, 0.9652], ["O", 0.6664, 0.3097, 0.9068], ["O", 0.6658, 0.8789, 0.6325], ["O", 0.3443, 0.1505, 0.6313], ["N", 0.9879, 0.2059, 0.704], ["O", 0.7694, 0.9587, 0.7778], ["O", 0.7069, 0.785, 0.9084], ["Ta", 0.2059, 0.5546, 0.8858], ["N", 0.1486, 0.8069, 0.9608], ["Ta", 0.3671, 0.8963, 0.8743], ["O", 0.4122, 0.0085, 0.833], ["O", 0.8702, 0.0471, 0.9166], ["O", 0.4726, 0.7634, 0.6727], ["N", 0.5834, 0.5271, 0.8768], ["Ta", 0.0154, 0.8522, 0.6619], ["Ta", 0.3722, 0.4469, 0.7358], ["O", 0.157, 0.4897, 0.6795], ["Si", 0.8306, 0.1247, 0.7881], ["N", 0.0554, 0.094, 0.8586], ["Ta", 0.0057, 0.2362, 0.9346], ["N", 0.194, 0.9185, 0.8697], ["O", 0.304, 0.6565, 0.6293], ["Si", 0.6868, 0.7027, 0.8767], ["N", 0.7163, 0.4587, 0.7475], ["Si", 0.6161, 0.1631, 0.6934], ["N", 0.9668, 0.9169, 0.8067], ["N", 0.4964, 0.3718, 0.7909], ["O", 0.2166, 0.1703, 0.8107], ["Si", 0.8888, 0.7583, 0.8253], ["O", 0.7025, 0.8495, 0.9643], ["O", 0.9818, 0.518, 0.9649], ["Si", 0.4859, 0.7315, 0.836], ["Si", 0.5558, 0.5512, 0.7942], ["Si", 0.8176, 0.5687, 0.7754], ["N", 0.1989, 0.7149, 0.9019], ["Ta", 0.9296, 0.4937, 0.8348], ["O", 0.7068, 0.1397, 0.8071], ["Ta", 0.5773, 0.3539, 0.875], ["O", 0.0399, 0.3846, 0.9098], ["N", 0.9809, 0.4754, 0.6348], ["N", 0.1747, 0.3381, 0.9623], ["N", 0.0076, 0.6936, 0.835], ["N", 0.9076, 0.643, 0.6854], ["Si", 0.9709, 0.0436, 0.7147], ["O", 0.8602, 0.6697, 0.6314], ["Ta", 0.3414, 0.3754, 0.9362], ["Ta", 0.0252, 0.3224, 0.6604], ["O", 0.4306, 0.1094, 0.7816], ["Ta", 0.3227, 0.8192, 0.9402], ["O", 0.0147, 0.9003, 0.9096], ["O", 0.9654, 0.1719, 0.8104], ["O", 0.6507, 0.3126, 0.9655], ["O", 0.4596, 0.1259, 0.6797], ["N", 0.4815, 0.5264, 0.6352], ["Ta", 0.4066, 0.1992, 0.8155], ["O", 0.4848, 0.4928, 0.9642], ["N", 0.8526, 0.6973, 0.9625], ["O", 0.2112, 0.8991, 0.6572], ["O", 0.804, 0.4609, 0.8642], ["O", 0.5903, 0.2912, 0.8362], ["N", 0.8506, 0.7617, 0.8615], ["O", 0.4379, 0.2911, 0.914], ["O", 0.073, 0.466, 0.8535], ["Ta", 0.8568, 0.86, 0.9398], ["N", 0.4785, 0.981, 0.6341], ["Ta", 0.5244, 0.2647, 0.7537], ["O", 0.405, 0.516, 0.6991], ["Ta", 0.5324, 0.1874, 0.9347], ["O", 0.4707, 0.9974, 0.9641], ["N", 0.3889, 0.2816, 0.7317], ["Ta", 0.8906, 0.8849, 0.7638], ["O", 0.5357, 0.8674, 0.8144], ["O", 0.6523, 0.0427, 0.6802], ["N", 0.9965, 0.9611, 0.6333], ["O", 0.6628, 0.353, 0.6309], ["N", 0.3379, 0.6885, 0.9633], ["Si", 0.3735, 0.0407, 0.6508], ["Ta", 0.8534, 0.4979, 0.7151], ["O", 0.928, 0.719, 0.7575], ["Ta", 0.3586, 0.5608, 0.6588], ["N", 0.3447, 0.7065, 0.8572], ["Si", 0.0492, 0.0876, 0.8218], ["O", 0.5947, 0.1652, 0.7284], ["O", 0.473, 0.5935, 0.8188], ["N", 0.745, 0.6425, 0.8001], ["O", 0.3615, 0.2171, 0.8615], ["N", 0.1725, 0.3434, 0.6355], ["N", 0.7577, 0.3442, 0.6867], ["O", 0.385, 0.0149, 0.9117], ["Si", 0.5752, 0.0246, 0.8282], ["O", 0.88, 0.48, 0.7938], ["Ta", 0.0119, 0.7524, 0.8818], ["Ta", 0.6669, 0.9717, 0.8998], ["O", 0.162, 0.2042, 0.9164], ["O", 0.9364, 0.6272, 0.9156], ["O", 0.3566, 0.1897, 0.9628]]}, "structure_after_r2scan": {"lattice_angstrom": [[9.228, 5.328, 0.0], [-9.228, 5.328, 0.0], [0.0, 0.0, 45.983]], "sites_fractional": [["Si", 0.996, 0.4914, 0.5969], ["Si", 0.1659, 0.8319, 0.5882], ["Si", 0.9989, 0.9966, 0.5975], ["Si", 0.1693, 0.3332, 0.5974], ["Si", 0.3298, 0.6626, 0.5951], ["Si", 0.3338, 0.1663, 0.5959], ["Si", 0.4966, 0.5039, 0.5989], ["Si", 0.667, 0.8399, 0.5974], ["Si", 0.4976, 0.9936, 0.5965], ["Si", 0.6613, 0.3323, 0.5952], ["Si", 0.8351, 0.6669, 0.5952], ["Si", 0.8385, 0.1681, 0.5979], ["C", 0.1617, 0.6627, 0.5823], ["C", 0.334, 0.9992, 0.5817], ["C", 0.1663, 0.1646, 0.5836], ["C", 0.3318, 0.4984, 0.5818], ["C", 0.4981, 0.8303, 0.5821], ["C", 0.497, 0.3349, 0.5827], ["C", 0.6684, 0.6702, 0.5844], ["C", 0.8348, 0.001, 0.583], ["C", 0.6663, 0.1648, 0.584], ["C", 0.8323, 0.4984, 0.5822], ["C", 0.9993, 0.8322, 0.5812], ["C", 0.002, 0.332, 0.5823], ["Si", 0.1652, 0.6649, 0.5405], ["Si", 0.3341, 0.0004, 0.5403], ["Si", 0.1664, 0.167, 0.542], ["Si", 0.3333, 0.4992, 0.5415], ["Si", 0.5004, 0.8327, 0.5414], ["Si", 0.4989, 0.3344, 0.5417], ["Si", 0.6663, 0.6671, 0.5423], ["Si", 0.8339, 0.0007, 0.5419], ["Si", 0.6672, 0.166, 0.5421], ["Si", 0.833, 0.4993, 0.5413], ["Si", 0.9993, 0.8332, 0.5401], ["Si", 0.0003, 0.3328, 0.5416], ["C", 0.1667, 0.5, 0.5276], ["C", 0.3333, 0.8333, 0.5276], ["C", 0.1667, 1.0, 0.5276], ["C", 0.3333, 0.3333, 0.5276], ["C", 0.5, 0.6667, 0.5276], ["C", 0.5, 0.1667, 0.5276], ["C", 0.6667, 0.5, 0.5276], ["C", 0.8333, 0.8333, 0.5276], ["C", 0.6667, 1.0, 0.5276], ["C", 0.8333, 0.3333, 0.5276], ["C", 0.0, 0.6667, 0.5276], ["C", 0.0, 0.1667, 0.5276], ["Si", 0.1667, 0.5, 0.4865], ["Si", 0.3333, 0.8333, 0.4865], ["Si", 0.1667, 1.0, 0.4865], ["Si", 0.3333, 0.3333, 0.4865], ["Si", 0.5, 0.6667, 0.4865], ["Si", 0.5, 0.1667, 0.4865], ["Si", 0.6667, 0.5, 0.4865], ["Si", 0.8333, 0.8333, 0.4865], ["Si", 0.6667, 1.0, 0.4865], ["Si", 0.8333, 0.3333, 0.4865], ["Si", 0.0, 0.6667, 0.4865], ["Si", 0.0, 0.1667, 0.4865], ["C", 0.1667, 0.6667, 0.4727], ["C", 0.3333, 0.0, 0.4727], ["C", 0.1667, 0.1667, 0.4727], ["C", 0.3333, 0.5, 0.4727], ["C", 0.5, 0.8333, 0.4727], ["C", 0.5, 0.3333, 0.4727], ["C", 0.6667, 0.6667, 0.4727], ["C", 0.8333, 0.0, 0.4727], ["C", 0.6667, 0.1667, 0.4727], ["C", 0.8333, 0.5, 0.4727], ["C", 0.0, 0.8333, 0.4727], ["C", 0.0, 0.3333, 0.4727], ["Si", 0.1667, 0.6667, 0.4317], ["Si", 0.3333, 0.0, 0.4317], ["Si", 0.1667, 0.1667, 0.4317], ["Si", 0.3333, 0.5, 0.4317], ["Si", 0.5, 0.8333, 0.4317], ["Si", 0.5, 0.3333, 0.4317], ["Si", 0.6667, 0.6667, 0.4317], ["Si", 0.8333, 0.0, 0.4317], ["Si", 0.6667, 0.1667, 0.4317], ["Si", 0.8333, 0.5, 0.4317], ["Si", 0.0, 0.8333, 0.4317], ["Si", 0.0, 0.3333, 0.4317], ["C", 1.0, 0.5, 0.4181], ["C", 0.1667, 0.8333, 0.4181], ["C", 0.0, 0.0, 0.4181], ["C", 0.1667, 0.3333, 0.4181], ["C", 0.3333, 0.6667, 0.4181], ["C", 0.3333, 0.1667, 0.4181], ["C", 0.5, 0.5, 0.4181], ["C", 0.6667, 0.8333, 0.4181], ["C", 0.5, 1.0, 0.4181], ["C", 0.6667, 0.3333, 0.4181], ["C", 0.8333, 0.6667, 0.4181], ["C", 0.8333, 0.1667, 0.4181], ["Si", 1.0, 0.5, 0.3769], ["Si", 0.1667, 0.8333, 0.3769], ["Si", 0.0, 0.0, 0.3769], ["Si", 0.1667, 0.3333, 0.3769], ["Si", 0.3333, 0.6667, 0.3769], ["Si", 0.3333, 0.1667, 0.3769], ["Si", 0.5, 0.5, 0.3769], ["Si", 0.6667, 0.8333, 0.3769], ["Si", 0.5, 1.0, 0.3769], ["Si", 0.6667, 0.3333, 0.3769], ["Si", 0.8333, 0.6667, 0.3769], ["Si", 0.8333, 0.1667, 0.3769], ["C", 0.1667, 0.6667, 0.3632], ["C", 0.3333, 0.0, 0.3632], ["C", 0.1667, 0.1667, 0.3632], ["C", 0.3333, 0.5, 0.3632], ["C", 0.5, 0.8333, 0.3632], ["C", 0.5, 0.3333, 0.3632], ["C", 0.6667, 0.6667, 0.3632], ["C", 0.8333, 0.0, 0.3632], ["C", 0.6667, 0.1667, 0.3632], ["C", 0.8333, 0.5, 0.3632], ["C", 0.0, 0.8333, 0.3632], ["C", 0.0, 0.3333, 0.3632], ["H", 0.1667, 0.6667, 0.34], ["H", 0.3333, 0.0, 0.34], ["H", 0.1667, 0.1667, 0.34], ["H", 0.3333, 0.5, 0.34], ["H", 0.5, 0.8333, 0.34], ["H", 0.5, 0.3333, 0.34], ["H", 0.6667, 0.6667, 0.34], ["H", 0.8333, 0.0, 0.34], ["H", 0.6667, 0.1667, 0.34], ["H", 0.8333, 0.5, 0.34], ["H", 0.0, 0.8333, 0.34], ["H", 0.0, 0.3333, 0.34], ["Si", 0.9981, 0.5011, 0.0009], ["Si", 0.1637, 0.8288, 0.999], ["Si", 0.0022, 0.0032, 0.0006], ["Si", 0.169, 0.3353, 0.9995], ["Si", 0.333, 0.6653, 0.0], ["Si", 0.3362, 0.1685, 0.9985], ["Si", 0.4982, 0.4987, 0.9998], ["Si", 0.6714, 0.8364, 0.9993], ["Si", 0.4956, 0.9969, 0.0003], ["Si", 0.6641, 0.3303, 0.0006], ["Si", 0.8321, 0.6694, 0.0006], ["Si", 0.8383, 0.1703, 0.0001], ["C", 0.1663, 0.6657, 0.0142], ["C", 0.3303, 0.999, 0.0129], ["C", 0.1694, 0.1681, 0.013], ["C", 0.334, 0.5, 0.0137], ["C", 0.5027, 0.8341, 0.0128], ["C", 0.5, 0.3338, 0.0138], ["C", 0.6647, 0.6667, 0.013], ["C", 0.8353, 0.0025, 0.0138], ["C", 0.6666, 0.1637, 0.013], ["C", 0.8301, 0.4997, 0.0137], ["C", 0.0009, 0.8352, 0.0137], ["C", 0.0024, 0.3366, 0.0136], ["Si", 0.1666, 0.6665, 0.0547], ["Si", 0.332, 0.9996, 0.0543], ["Si", 0.1675, 0.1668, 0.0544], ["Si", 0.3331, 0.4997, 0.0546], ["Si", 0.5008, 0.8336, 0.0544], ["Si", 0.4997, 0.3334, 0.0546], ["Si", 0.666, 0.6664, 0.0545], ["Si", 0.8334, 0.0004, 0.0547], ["Si", 0.6666, 0.1656, 0.0545], ["Si", 0.8323, 0.5, 0.0548], ["Si", 0.0008, 0.8339, 0.0547], ["Si", 0.001, 0.3342, 0.0547], ["C", 0.1667, 0.5, 0.0683], ["C", 0.3333, 0.8333, 0.0683], ["C", 0.1667, 1.0, 0.0683], ["C", 0.3333, 0.3333, 0.0683], ["C", 0.5, 0.6667, 0.0683], ["C", 0.5, 0.1667, 0.0683], ["C", 0.6667, 0.5, 0.0683], ["C", 0.8333, 0.8333, 0.0683], ["C", 0.6667, 1.0, 0.0683], ["C", 0.8333, 0.3333, 0.0683], ["C", 0.0, 0.6667, 0.0683], ["C", 0.0, 0.1667, 0.0683], ["Si", 0.1667, 0.5, 0.1095], ["Si", 0.3333, 0.8333, 0.1095], ["Si", 0.1667, 1.0, 0.1095], ["Si", 0.3333, 0.3333, 0.1095], ["Si", 0.5, 0.6667, 0.1095], ["Si", 0.5, 0.1667, 0.1095], ["Si", 0.6667, 0.5, 0.1095], ["Si", 0.8333, 0.8333, 0.1095], ["Si", 0.6667, 1.0, 0.1095], ["Si", 0.8333, 0.3333, 0.1095], ["Si", 0.0, 0.6667, 0.1095], ["Si", 0.0, 0.1667, 0.1095], ["C", 0.1667, 0.6667, 0.1232], ["C", 0.3333, 0.0, 0.1232], ["C", 0.1667, 0.1667, 0.1232], ["C", 0.3333, 0.5, 0.1232], ["C", 0.5, 0.8333, 0.1232], ["C", 0.5, 0.3333, 0.1232], ["C", 0.6667, 0.6667, 0.1232], ["C", 0.8333, 0.0, 0.1232], ["C", 0.6667, 0.1667, 0.1232], ["C", 0.8333, 0.5, 0.1232], ["C", 0.0, 0.8333, 0.1232], ["C", 0.0, 0.3333, 0.1232], ["Si", 0.1667, 0.6667, 0.1643], ["Si", 0.3333, 0.0, 0.1643], ["Si", 0.1667, 0.1667, 0.1643], ["Si", 0.3333, 0.5, 0.1643], ["Si", 0.5, 0.8333, 0.1643], ["Si", 0.5, 0.3333, 0.1643], ["Si", 0.6667, 0.6667, 0.1643], ["Si", 0.8333, 0.0, 0.1643], ["Si", 0.6667, 0.1667, 0.1643], ["Si", 0.8333, 0.5, 0.1643], ["Si", 0.0, 0.8333, 0.1643], ["Si", 0.0, 0.3333, 0.1643], ["C", 1.0, 0.5, 0.1778], ["C", 0.1667, 0.8333, 0.1778], ["C", 0.0, 0.0, 0.1778], ["C", 0.1667, 0.3333, 0.1778], ["C", 0.3333, 0.6667, 0.1778], ["C", 0.3333, 0.1667, 0.1778], ["C", 0.5, 0.5, 0.1778], ["C", 0.6667, 0.8333, 0.1778], ["C", 0.5, 1.0, 0.1778], ["C", 0.6667, 0.3333, 0.1778], ["C", 0.8333, 0.6667, 0.1778], ["C", 0.8333, 0.1667, 0.1778], ["Si", 1.0, 0.5, 0.219], ["Si", 0.1667, 0.8333, 0.219], ["Si", 0.0, 0.0, 0.219], ["Si", 0.1667, 0.3333, 0.219], ["Si", 0.3333, 0.6667, 0.219], ["Si", 0.3333, 0.1667, 0.219], ["Si", 0.5, 0.5, 0.219], ["Si", 0.6667, 0.8333, 0.219], ["Si", 0.5, 1.0, 0.219], ["Si", 0.6667, 0.3333, 0.219], ["Si", 0.8333, 0.6667, 0.219], ["Si", 0.8333, 0.1667, 0.219], ["C", 0.1667, 0.6667, 0.2327], ["C", 0.3333, 0.0, 0.2327], ["C", 0.1667, 0.1667, 0.2327], ["C", 0.3333, 0.5, 0.2327], ["C", 0.5, 0.8333, 0.2327], ["C", 0.5, 0.3333, 0.2327], ["C", 0.6667, 0.6667, 0.2327], ["C", 0.8333, 0.0, 0.2327], ["C", 0.6667, 0.1667, 0.2327], ["C", 0.8333, 0.5, 0.2327], ["C", 0.0, 0.8333, 0.2327], ["C", 0.0, 0.3333, 0.2327], ["H", 0.1667, 0.6667, 0.256], ["H", 0.3333, 0.0, 0.256], ["H", 0.1667, 0.1667, 0.256], ["H", 0.3333, 0.5, 0.256], ["H", 0.5, 0.8333, 0.256], ["H", 0.5, 0.3333, 0.256], ["H", 0.6667, 0.6667, 0.256], ["H", 0.8333, 0.0, 0.256], ["H", 0.6667, 0.1667, 0.256], ["H", 0.8333, 0.5, 0.256], ["H", 0.0, 0.8333, 0.256], ["H", 0.0, 0.3333, 0.256], ["Si", 0.5667, 0.9091, 0.6553], ["O", 0.0398, 0.9679, 0.6927], ["O", 0.6506, 0.0797, 0.9262], ["O", 0.8214, 0.885, 0.7262], ["Si", 0.9838, 0.6524, 0.9505], ["O", 0.9895, 0.4423, 0.7286], ["O", 0.8957, 0.216, 0.7612], ["Ta", 0.1969, 0.0754, 0.8847], ["Si", 0.0111, 0.3023, 0.735], ["O", 0.3185, 0.4823, 0.9071], ["O", 0.9956, 0.008, 0.9643], ["O", 0.1786, 0.3768, 0.7467], ["O", 0.8632, 0.1812, 0.6332], ["O", 0.5082, 0.5772, 0.7621], ["O", 0.6135, 0.7755, 0.86], ["N", 0.6041, 0.0144, 0.8668], ["Ta", 0.8273, 0.4854, 0.6518], ["O", 0.4646, 0.8191, 0.9085], ["O", 0.0506, 0.0409, 0.7487], ["O", 0.8681, 0.1901, 0.9648], ["O", 0.671, 0.2966, 0.9085], ["O", 0.6653, 0.8774, 0.6321], ["O", 0.346, 0.1488, 0.6308], ["N", 0.9871, 0.1942, 0.7048], ["O", 0.7784, 0.9459, 0.7801], ["O", 0.7051, 0.771, 0.9088], ["Ta", 0.194, 0.5352, 0.8847], ["N", 0.1487, 0.8013, 0.9609], ["Ta", 0.3615, 0.8786, 0.8739], ["O", 0.4275, 0.0059, 0.8333], ["O", 0.8672, 0.0341, 0.9161], ["O", 0.4722, 0.7586, 0.6724], ["N", 0.5806, 0.5174, 0.877], ["Ta", 0.0139, 0.848, 0.6611], ["Ta", 0.3704, 0.4379, 0.7352], ["O", 0.1554, 0.4825, 0.6793], ["Si", 0.8464, 0.1133, 0.7899], ["N", 0.0842, 0.0914, 0.8582], ["Ta", 0.005, 0.2203, 0.9349], ["N", 0.1862, 0.8922, 0.8684], ["O", 0.301, 0.6507, 0.6294], ["Si", 0.6856, 0.6933, 0.8765], ["N", 0.7138, 0.4545, 0.746], ["Si", 0.6172, 0.1608, 0.6929], ["N", 0.9866, 0.9106, 0.8062], ["N", 0.5189, 0.3712, 0.7929], ["O", 0.2427, 0.1601, 0.8104], ["Si", 0.8942, 0.7522, 0.8246], ["O", 0.7025, 0.8426, 0.9639], ["O", 0.9816, 0.5118, 0.9654], ["Si", 0.4809, 0.7164, 0.8362], ["Si", 0.5602, 0.5465, 0.7938], ["Si", 0.8157, 0.5579, 0.7747], ["N", 0.193, 0.6953, 0.902], ["Ta", 0.8914, 0.4622, 0.8366], ["O", 0.727, 0.1282, 0.8105], ["Ta", 0.5911, 0.3526, 0.8774], ["O", 0.0339, 0.3648, 0.9097], ["N", 0.9776, 0.4676, 0.6347], ["N", 0.1755, 0.3305, 0.962], ["N", 0.9898, 0.6652, 0.8335], ["N", 0.9114, 0.6361, 0.6849], ["Si", 0.9718, 0.0326, 0.716], ["O", 0.8614, 0.669, 0.6314], ["Ta", 0.3396, 0.3645, 0.9361], ["Ta", 0.0253, 0.3142, 0.6603], ["O", 0.4597, 0.1115, 0.7833], ["Ta", 0.3199, 0.8073, 0.9404], ["O", 0.011, 0.8855, 0.9088], ["O", 0.9907, 0.1644, 0.8094], ["O", 0.6473, 0.3046, 0.9655], ["O", 0.4598, 0.1234, 0.6794], ["N", 0.4818, 0.5252, 0.6348], ["Ta", 0.4342, 0.2, 0.8172], ["O", 0.4823, 0.4864, 0.9638], ["N", 0.8529, 0.6917, 0.963], ["O", 0.21, 0.8964, 0.6561], ["O", 0.8199, 0.4907, 0.8718], ["O", 0.6384, 0.306, 0.8383], ["N", 0.8493, 0.7592, 0.8604], ["O", 0.4404, 0.2804, 0.9138], ["O", 0.0468, 0.448, 0.8537], ["Ta", 0.8576, 0.8507, 0.9397], ["N", 0.4759, 0.9761, 0.6338], ["Ta", 0.5318, 0.2599, 0.754], ["O", 0.4049, 0.502, 0.6978], ["Ta", 0.5289, 0.1746, 0.9356], ["O", 0.4648, 0.9876, 0.9641], ["N", 0.3888, 0.2731, 0.7339], ["Ta", 0.8929, 0.8674, 0.7646], ["O", 0.5372, 0.8548, 0.8149], ["O", 0.6516, 0.0389, 0.6796], ["N", 0.9977, 0.9612, 0.6332], ["O", 0.6591, 0.3508, 0.6307], ["N", 0.3366, 0.6798, 0.9634], ["Si", 0.3732, 0.0383, 0.6505], ["Ta", 0.856, 0.4934, 0.715], ["O", 0.9345, 0.7028, 0.7562], ["Ta", 0.3587, 0.5563, 0.6589], ["N", 0.3349, 0.6885, 0.8561], ["Si", 0.0741, 0.0804, 0.8213], ["O", 0.5985, 0.1611, 0.7278], ["O", 0.4743, 0.5818, 0.8188], ["N", 0.7518, 0.6508, 0.7971], ["O", 0.3858, 0.2011, 0.8616], ["N", 0.173, 0.3412, 0.6351], ["N", 0.7586, 0.3408, 0.6859], ["O", 0.3775, 0.0048, 0.9108], ["Si", 0.5861, 0.012, 0.8296], ["O", 0.857, 0.4578, 0.7943], ["Ta", 0.9969, 0.726, 0.8814], ["Ta", 0.6619, 0.9549, 0.901], ["O", 0.1631, 0.1868, 0.917], ["O", 0.9346, 0.6188, 0.9172], ["O", 0.3542, 0.1823, 0.9626]]}, "definitions": "The barrier for holes is the channel's valence edge less the insulator's, and that for electrons is the insulator's conduction edge less the channel's. By our own rule, the glass's valence edge passes over one filled level for every 20 anions, which in oxides usually puts it 0.2 to 0.7 eV under the highest, and with nitrogen can put it further. Its conduction edge passes over up to as many empty levels that are spread over fewer than ten atoms.", "run_times": ["r²SCAN and HSE06 on the channel's crystal (8 atoms): 8 s on 16 vCPUs (Intel Xeon).", "melt, quench and vibrations of the glass with PET-MAD, 6 runs (105 atoms): 1,956 to 2,543 s each on 4 vCPUs (AMD EPYC).", "r²SCAN relaxation of the glass in the DFT code, 6 runs (105 atoms): 209 to 774 s each on 16 vCPUs (Intel Xeon).", "levels of the glass in the DFT code, once with HSE06 and twice with dielectric-dependent PBE0, 6 runs (105 atoms): 257 to 499 s each on 16 vCPUs (Intel Xeon).", "melt and quench of the insulator on the channel with PET-MAD, 10 runs (283 atoms): 594 to 4,422 s each on 16 vCPUs (AMD EPYC, Intel Xeon).", "r²SCAN relaxation of the stack in the DFT code, 10 runs (379 atoms): 228 to 555 s each on 16 vCPUs (Intel Xeon)."]}